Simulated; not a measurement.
{"formula": "Y4IrIn3", "space_group": "P4/mmm", "property": "relaxed structure and formation energy", "method": {"name": "r²SCAN", "program": "dft", "known_error": "On alloys and other crystals with few anions or none in our tests, it missed measured formation enthalpies by 0.05 eV per atom and volumes by 1.5% on average. Its competing phases and elements may have used any of our builds. Put on one zero, their energies agreed within 0.13 meV per atom in nine of ten, but about one magnetic run in fifty ended in another state."}, "notes": ["The values with spin–orbit coupling rest on a further run, with no atom moved and the spins started along c. All the others leave it out.", "The hull is built from a list of measured and predicted phases of these elements, in the same method. Most of those were relaxed by a learned potential and then loosely by DFT, which in a few left the potential's cell as it was.", "In our tests the cohesive energies of 22 transition metals missed by 0.4 eV per atom on average, and a compound carries its elements' errors in proportion.", "The states at the Fermi level are averaged over about 0.1 eV.", "A label such as Y1 counts that element's sites, in the structure's order.", "The formation energy is relative to hcp Y (ferromagnetic in r²SCAN, unlike the real metal; the moments lower that metal by about 40 meV per Y atom), fcc Ir and tetragonal In.", "Our list of phases has no other structure of this formula, so none was compared."], "caution": "Some of these results are doubtful; see the notes after them.", "structure": {"cell": {"a": 3.462, "c": 16.622}, "sites": [["Y", "2g", 0, 0, 0.1001], ["Y", "2g", 0, 0, 0.3679], ["Ir", "1c", 0.5, 0.5, 0], ["In", "1d", 0.5, 0.5, 0.5], ["In", "2h", 0.5, 0.5, 0.238]], "relaxed_in": "r²SCAN", "before_relaxation": {"source": "a calculated one from the Alexandria database", "space_group": "P4/mmm", "cell": {"a": 3.572, "c": 15.713}, "sites": [["Y", "2g", 0, 0, 0.1029], ["Y", "2g", 0, 0, 0.368], ["Ir", "1c", 0.5, 0.5, 0], ["In", "1d", 0.5, 0.5, 0.5], ["In", "2h", 0.5, 0.5, 0.2387]]}}, "values": {"formation_energy_eV_per_atom": -0.686, "energy_above_hull_meV_per_atom": 39, "cohesive_energy_eV_per_atom": 4.54, "band_gap_eV": 0.0, "states_at_fermi_level_per_eV_per_atom": 0.47, "unenhanced_sommerfeld_coefficient_mJ_per_K2_per_mol_of_atoms": 1.1, "density_g_per_cm3": 7.44, "volume_Å3_per_atom": 24.9, "magnetic_order": "ferrimagnetic", "kind_of_order_is_decided_in_this_method": false, "net_moment_μB_per_formula_unit": 0.13, "formation_energy_with_spin_orbit_eV_per_atom": -0.682, "band_gap_with_spin_orbit_eV": 0.0, "states_at_fermi_level_with_spin_orbit_per_eV_per_atom": 0.48, "dimensions_of_bonding": 3, "is_polar": false, "nearest_neighbours_Å": {"Y–Ir": 2.96, "Y–In": 3.26}, "neighbours": {"Y1": "4 Ir at 2.96 Å, 5 Y (1 at 3.33 and 4 at 3.46 Å) and 4 In at 3.35 Å", "Y2": "8 In (4 at 3.26 and 4 at 3.29 Å) and 4 Y at 3.46 Å [cuboctahedron]", "Ir": "8 Y at 2.96 Å and 4 Ir at 3.46 Å", "In1": "8 Y at 3.29 Å and 4 In at 3.46 Å [cuboctahedron]", "In2": "8 Y (4 at 3.26 and 4 at 3.35 Å) and 4 In at 3.46 Å"}, "shortest_distances_of_other_pairs_Å": {"Ir–In": 3.96}, "lowest_mixture_of_other_formulas": [{"formula": "Y11Ir4In9", "space_group": "Cmmm", "share_of_atoms": 0.709, "formation_energy_eV_per_atom": -0.774, "structure_is_from": "Alexandria"}, {"formula": "Y3In2", "space_group": "I4/mcm", "share_of_atoms": 0.273, "formation_energy_eV_per_atom": -0.592, "structure_is_by_analogy": true}, {"formula": "Y5Ir3", "space_group": "P4/ncc", "share_of_atoms": 0.018, "formation_energy_eV_per_atom": -0.832, "structure_is_from": "the Materials Project"}], "energy_above_that_mixture_meV_per_atom": 39}, "notes_on_the_results": {"notes": ["DFT reaches this structure both by itself and after a learned potential has taken the relaxation's first steps. No distortion of lower symmetry was looked for, except any that an order of spins or orbitals brings, so the crystal may be unstable against one.", "Another order lies about as low in the rougher runs, and the net moment is small, so the kind of order isn't decided.", "DFT often gives a metal weak moments that the real one lacks, so this one's may not be real."]}, "run_times": {"relaxation_and_ground_state": ["The learned potential PET-MAD, first guess at the structure, which DFT may not use (8 atoms): 23 s on 4 vCPUs (Intel Xeon).", "r²SCAN single point, 15 runs: from 8 s (8 atoms, 196 k-points, light settings) to 90 s (8 atoms, 400 k-points, spin-polarised) on 4 vCPUs (AMD EPYC), summing to 7.5 min.", "r²SCAN single point, 4 runs (16 atoms, 128 k-points, spin-polarised, light settings): 12 to 18 s each on 16 vCPUs (AMD EPYC), summing to 61 s.", "r²SCAN relaxation, 4 runs (8 atoms): from 8 s (256 k-points, 5 steps) to 31 s (400 k-points, spin-polarised, 5 steps) on 16 vCPUs (AMD EPYC), summing to 83 s.", "r²SCAN relaxation (8 atoms, 72 k-points, 5 steps): 10 s on 4 vCPUs (AMD EPYC).", "r²SCAN single point with band energies (8 atoms, 400 k-points, bands at 126 k-points, spin-polarised): 24 s on 16 vCPUs (AMD EPYC).", "r²SCAN single point with density of states (8 atoms, 98 k-points, 784-point k-mesh for the density of states, spin-polarised): 24 s on 16 vCPUs (AMD EPYC).", "r²SCAN+SOC single point with density of states (8 atoms, 98 k-points, 784-point k-mesh for the density of states): 18 s on 16 vCPUs (AMD EPYC).", "Together these used 88 vCPU-minutes."]}}